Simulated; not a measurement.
{"formula": "Y2BeO4", "space_group": "Pnma", "property": "large polarons", "method": {"name": "r²SCAN, by Fröhlich's model and Feynman's solution of it, from the band masses, the Born charges and the vibrations at Γ", "program": "dft", "known_error": "In our tests on six simple semiconductors and halides, the electrons' coupling lay within 20% of the value that follows from measurements in five (listed by Devreese, arXiv:cond-mat/0004497) and was half of it in CuCl (whose measured phonon we took from memory), and holes, edges of d or f bands and compounds of Pb, Bi or Po weren't tested."}, "notes": ["Masses are in electron masses, at the polar phonons' energy from each band edge, and α is the Fröhlich coupling. The model leaves out short-range forces, which can trap a carrier whatever its α.", "The remaining notes are on the crystal's structure and ground state.", "The gap in r²SCAN is typically 20 to 30% too narrow, by our tests."], "values": {"electron_frohlich_coupling": 2.23, "electron_polaron_binding_meV": 155, "electron_polaron_mass_m_e": 0.87, "hole_frohlich_coupling": 4.89, "hole_polaron_binding_meV": 359, "hole_polaron_mass_m_e": null, "mean_longitudinal_polar_phonon_meV": 67}, "structure": {"cell": {"a": 10.402, "b": 3.535, "c": 9.884}, "sites": [["Y", "4c", 0.0902, 0.25, 0.1769], ["Y", "4c", 0.1165, 0.25, 0.5887], ["Be", "4c", 0.1951, 0.25, 0.8741], ["O", "4c", 0.0142, 0.25, 0.3853], ["O", "4c", 0.0467, 0.25, 0.8511], ["O", "4c", 0.2502, 0.25, 0.0176], ["O", "4c", 0.279, 0.25, 0.7446]], "relaxed_in": "r²SCAN", "starting_structure": "a measured one from the Crystallography Open Database"}, "ground_state": {"method": "r²SCAN", "program": "dft", "energy_above_hull_meV_per_atom": 29, "magnetic_order": "none"}, "notes_on_the_results": {"notes": ["ε∞ is 3.52 and ε₀ is 13.0, and 1/ε∞ − 1/ε₀, as a mean over directions, is 0.207. The longitudinal polar modes that screen most lie between 35 and 128 meV. One mean stands for them only roughly.", "Electrons, at Γ: the conductivity mass is 0.55, and α uses ⟨√m⟩² = 0.55. Summed over the polar modes, α is 2.23, and with a mean phonon of 67 meV the length √(ħ/2mω) is 10.2 Å. The polaron is bound by 155 meV, and its mass is 0.87.", "Holes, at Γ: the conductivity mass is 2.8, and α uses ⟨√m⟩² = 2.7. Summed over the polar modes, α is 4.89, and with a mean phonon of 68 meV the length √(ħ/2mω) is 4.5 Å. The polaron is bound by 359 meV, and its mass is 13. With the band's anisotropy, the coupling adds to the polaron's mass, to first order, as α = 6.05 would in a round band. By direction and band, the masses run from about 0.98 to 4.7 or more, so one mass stands for them only roughly. The polaron's mass counts as no value, since at so strong a coupling it rises steeply with any error in α, and the carrier may trap itself.", "Each band within 0.12 eV of an edge is calculated out to 0.4 Å⁻¹ from it, and interpolated smoothly between the calculated directions. The conductivity mass is from the carriers' mean squared speed in those bands, by Boltzmann's weights. Their kT is set to two fifths of the phonons' energy, so that a parabolic band's current would be carried at that energy.", "For the coupling and the range of masses, a band is taken as a parabola in each direction, which understates α and the polaron's mass where it flattens further out. Where it doesn't reach the phonons' energy, the parabola is fitted where it comes nearest to that, and is rough. In the coupling, a split-off band counts by its Boltzmann factor at 300 K, or is left out if it's over 0.04 eV away and flat in some direction. A polaron's mass is the conductivity mass times the factor that Feynman's whole solution gives for the ellipsoid that best fits its band."]}, "run_times": {"this_property": ["r²SCAN DFPT Γ-point phonons, permittivity and Born charges with their ground state (28 atoms, 32 k-points, further k-points of its own for the field's response): 67 s on 16 vCPUs (Intel Xeon).", "r²SCAN single point with band energies (28 atoms, 32 k-points, bands at 56 k-points): 14 s on 16 vCPUs (Intel Xeon).", "Together these used 22 vCPU-minutes."]}}